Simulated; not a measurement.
{"title": "Br₂ splitting its Br–Br bond, from starts over GaBr and As, on bare In₀.₅Ga₀.₅As(110) (after 1 Br₂)", "sort": "a cation's further halogenation", "process": "chemical etching, by neutral molecules or atoms in a vacuum, with no ions, light or solvent", "equation": "*GaBr + Br₂(g) → *GaBr–Br + Br (on 1 As), where Br63 is shared with Ga56", "notation": "A star marks an atom that is bound to the rest of the solid, a dot a dangling bond, and (g) one molecule or atom in the gas. A cation is written with every halogen that touches it, shared ones included, and without its other anions, so that isn't its valence.", "surface": "bare In₀.₅Ga₀.₅As(110). The surface had already been through *Ga + *As + Br₂(g) → *Ga–Br + *As–Br. Each earlier step gave the lowest such product that a search found, whatever its barrier.", "molecules": ["Br₂, bromine"], "series": [{"series": "A molecule parts over two of the surface's atoms (the etchant: Br₂; the proton's relay: none; the earlier steps: 1 × Br₂ on one cation; the atoms to which its halves are drawn: a cation and As)", "what_changes": "the surface and its site", "here": "bare In₀.₅Ga₀.₅As(110); Ga and As"}, {"series": "A molecule parts over two of the surface's atoms (the etchant: Br₂; the proton's relay: none; the surface: bare In₀.₅Ga₀.₅As(110); the atoms to which its halves are drawn: Ga and As; the earlier steps' gas: Br₂)", "what_changes": "the number of earlier steps on that atom", "here": "1"}, {"series": "A molecule parts over two of the surface's atoms (the etchant: X₂; the proton's relay: none; the surface: bare In₀.₅Ga₀.₅As(110); the earlier steps: 1 × X₂ on one Ga; the atoms to which its halves are drawn: Ga and As)", "what_changes": "the halogen X", "here": "Br"}], "method": {"slab": "The slab was cut from the bulk crystal, with 5 atomic layers and a bare, relaxed back. The lowest 2 are held. For this record DFT relaxed all but the 24 held atoms of the slab's 62 (Ga₁₅In₁₅As₃₀Br₂), in a periodic cell of 10.16 by 14.35 Å at 90° (1.46 nm²) that is 27.5 Å high. The cell's sides and the held atoms' places were set beforehand, with our DFT code, another plane-wave PAW code.", "dft": "Plane-wave PAW DFT in VASP 6.6.1, with a cutoff of 500 eV, a 2×2 mesh of k-points shifted from Γ by 0.5 and 0.5 of a step, Gaussian smearing of 0.01 eV and a dipole correction. Each gas is one molecule in a box, at the same cutoff. The PAW datasets are VASP's As_GW, As_d, Br_GW, Ga_d and In_d, whose projectors are applied in real space on slabs. Of an element's two, the one with the d shell as valence is for its atoms in the bonds that the search named, those that leave, those bound to N, O or F before the step, and a gas's. Structures were converged on r²SCAN+rVV10's own forces, to 0.045 eV/Å unless a doubt says otherwise, by our optimiser, in which a learned potential only chooses the next point. Each energy is then a single point from a fresh start, with its total moment held at a whole number. Where a closed shell on a slab had orbitals that polarise easily, or a narrow gap, a start with opposed moments was tried too, and a triplet if that won, if the gap was narrow or, in r²SCAN+rVV10, if one atom had filled and empty levels close together. A molecule with a small gap was tried at other total moments. Other methods began from r²SCAN+rVV10's moments, and on a slab kept an open shell's total. The lowest state is given, and that search can miss a lower one. The values in HSE06-D3(BJ), rev-vdW-DF2 and RPBE are such single points on r²SCAN+rVV10's structures, and not those methods' own minima or saddles. RPBE has no dispersion term, so can put a state that dispersion binds, as it does a large adsorbed molecule, far too high. Short launches in RPBE start each run, seed its spins, and print the charges of r²SCAN+rVV10's orbitals, which they then hold still. Their energies and forces, of which VASP can warn, aren't used. HSE06's exact exchange is on VASP's coarser grid (PRECFOCK = Fast), which by an estimate puts about 1% of such cases off by 0.02 to 0.05 eV, or over 10% of a small value.", "search": "Paths were searched with the potential PET-MAD (PET-MAD-S 1.6, learned from r²SCAN without spin), with D3(BJ) added. From 4 choices of reacting atoms it relaxed 112 poses with the bonds half made, tried to climb from 17 of them to saddles, and drove the bonds from 10 other starts, and found 13 paths, repeats included. The choices were of these sorts: over two bonded atoms; over two atoms that aren't bonded. 4 of the lowest paths were then tried in DFT. The record gives one that runs downhill from the gas if there is one, and otherwise the lowest, preferring those without side reactions. Each saddle has a negative curvature in DFT, and was followed down on both sides. A lower path, or another reaction altogether, may exist. Any barrier between the gas and the path's start wasn't searched for in DFT. Beside those counts, a second search from 40 new starts, with another learned potential, offered DFT two further paths.", "zero_point_terms": "They are harmonic, from the vibrations of 9 atoms at and around the reacting bonds, with all the others held. DFT's are from central differences of 0.03 Å, which soften the turning of an X–H, so that a free H₂'s or HF's reads up to about 200i cm⁻¹. "}, "known_errors": ["This sort of step hasn't been checked against measurements. Where 17 saddles from the same search were set against experiments, mostly for small molecules on silicon and metals, r²SCAN+rVV10's energy from the gas was off by 0.38 eV on average (70% of their mean size), and too low in 16. These checks, and any counts of repeated searches, are from calculations in our DFT code, another code. The quickest 26 of 28 steps that were searched afresh in both codes had the same sort of outcome, though in one a search found only a part of the path. Their r²SCAN+rVV10 barriers and other energies differed by a mean 0.018 eV (under 2%), and by at most 0.05 eV but for two reaction energies (0.13 and 0.28 eV), whose searches probably found different products. The other 2 weren't compared.", "In a random 44 steps with a whole barrier, a harder search from another seed moved that by a mean 0.04 eV (3%), and lowered no highest saddle by over 0.05 eV, but in two it found only a barrier 0.3 or 0.5 eV (5 or 48%) higher. Of eight with a partial or stray path, it lowered one by 1.05 eV (75% of those barriers' mean). Of 11 with no barrier, it gave a saddle in one. ", "Energies are electronic ones, extrapolated to no smearing, with no zero-point, thermal or entropy terms and no spin–orbit coupling. They hold for this slab and coverage, and the slab's size wasn't varied for this case.", "A surface that earlier steps prepared may not be in its lowest form. "], "doubts": ["In this step both of the molecule's halves form new bonds. A step in which one atom is taken and the rest escapes as a radical wasn't searched, and may be easier.", "The alloy is modelled as ordered, with alternate cube planes of In and Ga, so that the two alternate along the face's chains.", "Some of these results are doubtful; see the notes after them."], "reacting_bonds": {"mechanism_searched": "The molecule's Br goes to Ga. Its other Br is drawn towards As, but may end elsewhere.", "site_and_mechanism": "over two bonded atoms", "bonds_to_form": ["Ga55–Br63"], "bonds_to_break": ["Br63–Br64"], "pairs_that_the_search_drew_together": ["As58–Br64"], "bonds_free_to_break_or_stay": ["Ga55–As58"]}, "outcome": "One saddle was found on the path. On its path the gas has already split at other atoms by the path's start, at -2.34 eV in r²SCAN+rVV10, and the way on to the named cation is uphill.", "values": [{"quantity": "barrier, for a later part of the step", "definition": "The energy of the saddle less that of the path's start.", "eV": {"r²SCAN+rVV10": 0.57, "HSE06-D3(BJ)": 0.66, "rev-vdW-DF2": 0.41, "RPBE": 0.53}, "agreement": "The slab's 3 methods with dispersion span 0.25 eV, or 44% of r²SCAN+rVV10's value.", "zero_point_term_to_add_eV": {"r²SCAN+rVV10": -0.02}}, {"quantity": "saddle's energy from the gas, for a later part of the step", "definition": "The energy of the saddle less that of the reactants apart. It's negative where the saddle lies below the gas's level.", "eV": {"r²SCAN+rVV10": -1.77, "HSE06-D3(BJ)": -1.79, "rev-vdW-DF2": -1.73, "RPBE": -0.87}, "agreement": "The slab's 3 methods with dispersion agree on the sign, and span 0.06 eV, or 3% of r²SCAN+rVV10's value. RPBE, without dispersion, has the same sign as r²SCAN+rVV10.", "zero_point_term_to_add_eV": {"r²SCAN+rVV10": 0.0}}, {"quantity": "reverse barrier, for a part of the step", "definition": "The energy of the saddle less that of the path's end.", "eV": {"r²SCAN+rVV10": 0.33, "HSE06-D3(BJ)": 0.26, "rev-vdW-DF2": 0.29, "RPBE": 0.33}, "agreement": "The slab's 3 methods with dispersion span 0.07 eV, or 21% of r²SCAN+rVV10's value.", "zero_point_term_to_add_eV": {"r²SCAN+rVV10": -0.01}}, {"quantity": "adsorption energy", "definition": "The energy of the adsorbed complex less that of the reactants apart. It's negative where the gas binds, before it reacts. Only places near the reacting sites were searched.", "eV": {"r²SCAN+rVV10": -0.85, "HSE06-D3(BJ)": -0.84, "rev-vdW-DF2": -0.87, "RPBE": -0.27}, "agreement": "The slab's 3 methods with dispersion agree on the sign, and span 0.03 eV, or 4% of r²SCAN+rVV10's value. RPBE, without dispersion, has the same sign as r²SCAN+rVV10.", "zero_point_term_to_add_eV": {"r²SCAN+rVV10": 0.01}}, {"quantity": "reaction energy", "definition": "The energy of the path's end less that of the reactants apart. It's negative where the step releases energy. The product is the minimum in which this path ends, and may not be the lowest.", "eV": {"r²SCAN+rVV10": -2.1, "HSE06-D3(BJ)": -2.05, "rev-vdW-DF2": -2.02, "RPBE": -1.2}, "agreement": "The slab's 3 methods with dispersion agree on the sign, and span 0.08 eV, or 4% of r²SCAN+rVV10's value. RPBE, without dispersion, has the same sign as r²SCAN+rVV10.", "zero_point_term_to_add_eV": {"r²SCAN+rVV10": 0.01}}], "notes": ["A separate search over sites and conformers found no product of this equation alone that lies more than 0.05 eV below this path's.", "No rate is given, since the barrier or the vibrations that were calculated don't support one."], "states": {"about": "All of these are r²SCAN+rVV10's, unless a key names another method. An atom's number is its place in the cell, and a bonded neighbour is any atom within about 1.3 times the sum of the covalent radii, which at a saddle can be a mere contact. Energies count from the surface before the step, with any arriving gas far away. An imaginary wavenumber is from DFT's curvature along a direction that the optimiser's model gave, so its size is roughly a lower limit. A slab's gap and edges are those of the whole thin slab at its k-points, surface states and underside included, so they aren't the material's own. Those points omit Γ, so they can overstate even the slab's gap, and serve only to compare states. Where a molecule has no bound empty level, its LUMO is a state of its box. The dipole is the whole cell's, and is positive where its positive end is on top. Bader's charges are from VASP's smooth valence density, in basins that critic2 found, and in tests lay up to 0.23 e from those of our DFT code (about 6% of Si's, and 10% of H's). ", "in_order": [{"state": "the surface before the step", "is": "a minimum", "lengths_Å": {"Ga55–As58": 2.43}, "bonded_neighbours_Å": {"Ga55": "Br61 2.34, As58 2.43, As46 2.48, As49 2.59", "As58": "Ga55 2.43, In53 2.60, In42 2.63"}, "bader_charges_e": {"Ga55": 0.86, "As58": -0.59}, "gap_eV": {"r²SCAN+rVV10": 1.64, "HSE06-D3(BJ)": 2.0}, "band_edges_from_the_vacuum_eV": {"r²SCAN+rVV10": {"highest_filled": -5.74, "lowest_empty": -4.1}, "HSE06-D3(BJ)": {"highest_filled": -5.91, "lowest_empty": -3.92}}, "dipole_e_Å": -0.29}, {"state": "the arriving gas", "is": "a molecule of Br₂", "lengths_Å": {"Br63–Br64": 2.29}, "bonded_neighbours_Å": {"Br63": "Br64 2.29", "Br64": "Br63 2.29"}, "bader_charges_e": {"Br63": 0.0, "Br64": 0.0}, "homo_lumo_gap_eV": {"r²SCAN+rVV10": 2.64, "HSE06-D3(BJ)": 3.7}}, {"state": "the adsorbed complex", "is": "a minimum off the path, the lowest that was found with the gas whole, which may lie at another site", "energy_eV": -0.85, "lengths_Å": {"Br63–Br64": 2.48, "Br63–In52": 2.69, "Br63–As60": 2.99}, "bonded_neighbours_Å": {"In52": "As37 2.58, As49 2.63, As60 2.65, Br63 2.69", "As60": "Ga57 2.45, In52 2.65, In41 2.73", "Br63": "Br64 2.48, In52 2.69", "Br64": "Br63 2.48"}, "bader_charges_e": {"In52": 0.82, "As60": -0.48, "Br63": -0.14, "Br64": -0.19, "sum over the atoms from the gas": -0.33}, "gap_eV": {"r²SCAN+rVV10": 1.0, "HSE06-D3(BJ)": 1.39}, "dipole_e_Å": -0.53, "other_bonds_since_the_reactants": "In52–Br63 formed"}, {"state": "the path's start", "is": "a minimum", "energy_eV": -2.34, "lengths_Å": {"Ga55–Br63": 5.74, "Br63–Br64": 3.62, "As58–Br64": 2.34, "Ga55–As58": 2.48}, "bonded_neighbours_Å": {"Ga55": "Br61 2.30, As46 2.48, As58 2.48, As49 2.54", "As58": "Br64 2.34, Ga55 2.48, In42 2.68, In53 2.70", "Br63": "Ga56 2.36", "Br64": "As58 2.34"}, "bader_charges_e": {"Ga55": 0.91, "As58": -0.24, "Br63": -0.54, "Br64": -0.33, "sum over the atoms from the gas": -0.87}, "gap_eV": {"r²SCAN+rVV10": 1.55, "HSE06-D3(BJ)": 1.93}, "dipole_e_Å": -0.56, "other_bonds_since_the_reactants": "Ga56–Br63 formed"}, {"state": "the saddle", "is": "a saddle", "energy_eV": -1.77, "lengths_Å": {"Ga55–Br63": 3.23, "Br63–Br64": 3.5, "As58–Br64": 2.37, "Ga55–As58": 2.47}, "angles_deg": {"Br64–Br63–Ga55": 70, "As58–Ga55–Br63": 88}, "bonded_neighbours_Å": {"Ga55": "Br61 2.29, As58 2.47, As49 2.49", "As58": "Br64 2.37, Ga55 2.47, In42 2.68, In53 2.78", "Br63": "Ga56 2.45", "Br64": "As58 2.37"}, "bader_charges_e": {"Ga55": 0.93, "As58": -0.19, "Br63": -0.57, "Br64": -0.36, "sum over the atoms from the gas": -0.93}, "gap_eV": {"r²SCAN+rVV10": 1.18, "HSE06-D3(BJ)": 1.57}, "dipole_e_Å": -0.34, "other_bonds_since_the_reactants": "In53–Br62 and Ga56–Br63 formed, and As46–Ga55 parted"}, {"state": "the path's end", "is": "a minimum", "energy_eV": -2.1, "lengths_Å": {"Ga55–Br63": 2.47, "Br63–Br64": 3.58, "As58–Br64": 2.4, "Ga55–As58": 2.51}, "bonded_neighbours_Å": {"Ga55": "Br61 2.30, Br63 2.47, As58 2.51, As49 2.53", "As58": "Br64 2.40, Ga55 2.51, In42 2.68, In53 2.83", "Br63": "Ga55 2.47, Ga56 2.64", "Br64": "As58 2.40"}, "bader_charges_e": {"Ga55": 1.04, "As58": -0.21, "Br63": -0.51, "Br64": -0.38, "sum over the atoms from the gas": -0.89}, "gap_eV": {"r²SCAN+rVV10": 1.27, "HSE06-D3(BJ)": 1.67}, "dipole_e_Å": -0.27, "other_bonds_since_the_reactants": "In53–Br62 and Ga56–Br63 formed, and As46–Ga55 parted"}]}, "structures": {"about": "Positions in Å of the reacting groups and the atoms that hold them, with the vacuum along +z. The minima and saddles are r²SCAN+rVV10's. The slab is periodic in its plane, so two bonded atoms may be printed a cell apart.", "the path's start": "In42 6.89 5.88 12.58; As46 6.11 1.03 12.69; As49 9.45 2.23 14.33; In53 3.16 5.05 14.36; Ga55 6.94 2.24 14.69; Ga56 10.42 7.36 14.76; As58 5.78 4.44 14.55; Br61 6.52 1.27 16.74; Br63 10.00 6.54 16.94; Br64 6.53 5.70 16.37", "the saddle": "In42 6.83 5.91 12.49; As46 6.28 1.23 12.97; As49 9.71 2.35 14.43; In53 3.02 4.94 14.38; Ga55 7.54 3.14 15.37; Ga56 10.23 7.14 14.51; As58 5.79 4.72 14.66; Br61 7.18 2.13 17.40; Br63 9.30 5.71 16.25; Br64 5.90 6.54 16.18", "the path's end": "In42 6.81 5.90 12.50; As46 6.26 1.19 12.95; As49 9.69 2.46 14.57; In53 3.13 4.95 14.39; Ga55 8.00 3.86 15.83; Ga56 10.29 7.22 14.38; As58 5.93 4.84 14.80; Br61 7.55 2.78 17.81; Br63 9.37 5.83 16.43; Br64 5.96 6.86 16.08"}, "notes_on_the_results": {"doubts": ["At the path's start Br63–Br64 parted already. No saddle was located for that, and one may lie higher.", "One of the potential's lowest adsorbed complexes reacted as DFT relaxed it, by this step or another, so there may be a way with no barrier."]}, "run_times": ["search for the lowest product with the learned potential PET-MAD and D3(BJ), 2 runs (62 to 64 atoms): 116 to 130 s each on 16 vCPUs (AMD EPYC).", "r²SCAN+rVV10 relaxation in VASP, with the learned potential PET-MAD choosing the steps, 9 runs (60 to 64 atoms): 662 to 2,284 s each on 32 vCPUs (AMD EPYC, Intel Xeon).", "r²SCAN+rVV10 single point in VASP, after a rough start in RPBE, 12 runs (60 to 64 atoms): 616 to 5,177 s each on 32 vCPUs (AMD EPYC, Intel Xeon).", "r²SCAN+rVV10 relaxation of a molecule in VASP, with the learned potential PET-MAD choosing the steps (2 atoms): 223 s on 8 vCPUs (AMD EPYC).", "r²SCAN+rVV10 single point of a molecule in VASP, after a rough start in RPBE (2 atoms): 199 s on 8 vCPUs (AMD EPYC).", "relaxations with the learned potential PET-MAD and D3(BJ) (62 atoms): 54 s on 8 vCPUs (AMD EPYC).", "search for the step's paths with the learned potential PET-MAD and D3(BJ) (64 atoms): 1,415 s on 16 vCPUs (AMD EPYC).", "starts for a second search with the learned potential PET-MAD and D3(BJ) (64 atoms): 143 s on 8 vCPUs (Intel Xeon).", "searches for saddles and their ends with a learned potential, and not DFT (64 atoms): 96 s on one shared H100.", "single points on a second search's paths with the learned potential PET-MAD and D3(BJ) (64 atoms): 37 s on 4 vCPUs (AMD EPYC).", "r²SCAN+rVV10 search for saddles and their ends in VASP, with the learned potential PET-MAD choosing the steps, 3 runs (64 atoms): 9,378 to 17,333 s each on 32 vCPUs (AMD EPYC, Intel Xeon).", "rev-vdW-DF2 single point of a molecule in VASP, after a rough start in RPBE (2 atoms): 129 s on 8 vCPUs (Intel Xeon).", "RPBE single point of a molecule in VASP, after a rough start in RPBE (2 atoms): 41 s on 8 vCPUs (AMD EPYC).", "HSE06-D3(BJ) single point of a molecule in VASP, after a rough start in RPBE (2 atoms): 54 s on 8 vCPUs (Intel Xeon).", "rev-vdW-DF2 single point in VASP, after a rough start in RPBE, 5 runs (62 to 64 atoms): 861 to 1,795 s each on 32 vCPUs (AMD EPYC, Intel Xeon).", "RPBE single point in VASP, after a rough start in RPBE, 5 runs (62 to 64 atoms): 648 to 921 s each on 32 vCPUs (AMD EPYC, Intel Xeon).", "HSE06-D3(BJ) single point in VASP, after a rough start in RPBE, 5 runs (62 to 64 atoms): 10,156 to 17,383 s each on 32 vCPUs (AMD EPYC, Intel Xeon).", "r²SCAN+rVV10 force constants by finite differences in VASP, 5 runs (62 to 64 atoms): 9,237 to 23,959 s each on 32 vCPUs (AMD EPYC, Intel Xeon).", "r²SCAN+rVV10 force constants by finite differences in VASP (2 atoms): 281 s on 8 vCPUs (AMD EPYC)."]}